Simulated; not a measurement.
{"formula": "TiW", "space_group": "I4/mmm", "property": "Bader charges", "method": {"name": "r²SCAN, with Bader's analysis of the density", "program": "our DFT code", "known_error": "In our tests on over 100 crystals, our DFT code's and VASP's mean charges of an element differed by 0.01 e in the median, and by about 0.3 e at most, in perchlorates, where our DFT code's match a calculation with all the electrons."}, "notes": ["Sites are numbered by element in the order of the structure's list, and are given only where an element's atoms differ by 0.05 e or more.", "A Bader charge is not an oxidation state: in a salt it's usually smaller, and in an alloy it also counts how the atoms share the space.", "Our own script averages the atoms' charges, and gives any maximum of the density on a bond between two like atoms of a non-metal or metalloid to those atoms.", "Electrons between the atoms, as in an electride, count as an atom's unless the density has a maximum there.", "The values leave out spin–orbit coupling."], "values": {"mean_charges_e": {"Ti": 1.04, "W": -1.04}, "charges_of_unlike_sites_e": {"Ti1": 0.99, "Ti2": 1.08, "W1": -0.7, "W2": -1.38}, "mean_basin_volumes_Å3": {"Ti": 11.2, "W": 21.1}}, "structure": {"cell": {"a": 4.493, "c": 12.791}, "sites": [["Ti", "4d", 0, 0.5, 0.25], ["Ti", "4e", 0, 0, 0.1173], ["W", "4c", 0, 0.5, 0], ["W", "4e", 0, 0, 0.3785]], "relaxed_in": "r²SCAN", "starting_structure": "a calculated one from the Open Quantum Materials Database"}, "ground_state": {"method": "r²SCAN", "program": "our DFT code", "energy_above_hull_meV_per_atom": 75, "magnetic_order": "none"}, "notes_on_the_results": {"notes": ["The remaining notes are on the crystal's structure and ground state.", "Another structure of this formula, one from OQMD in space group Cmmm, lies 30 meV per atom below the crystal."]}, "run_times": {"this_property": ["Our DFT code, r²SCAN single point with Bader charges (8 atoms, 800 k-points): 33 s on 4 vCPUs (AMD EPYC)."]}}